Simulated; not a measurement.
{"formula": "CsS3", "space_group": "P-1", "property": "relaxed structure and formation energy", "method": {"name": "r²SCAN+rVV10", "program": "dft", "known_error": "On compounds with a large volume per atom in our tests, it missed measured formation enthalpies by 0.06 eV per atom and volumes by 1.7% on average. Its competing phases and elements may have used one too. Put on one zero, their energies agreed within 0.13 meV per atom in nine of ten, but about one magnetic run in fifty ended in another state."}, "notes": ["A learned potential took the relaxation's first steps, and DFT finished it. No distortion of lower symmetry was looked for, except any that an order of spins or orbitals brings, so the crystal may be unstable against one.", "The hull is built from a list of measured and predicted phases of these elements, in the same method. Most of those were relaxed by a learned potential and then loosely by DFT, which in a few left the potential's cell as it was.", "A label such as Cs1 counts that element's sites, in the structure's order.", "The formation energy is relative to bcc Cs and orthorhombic S₈.", "The gap in r²SCAN+rVV10 is typically 20 to 30% too narrow, by our tests."], "structure": {"cell": {"a": 4.598, "b": 9.148, "c": 11.563, "alpha": 85.32, "beta": 84.54, "gamma": 89.32}, "sites": [["Cs", "2i", 0.0491, 0.3292, 0.403], ["Cs", "2i", 0.1024, 0.6957, 0.1128], ["S", "2i", 0.2015, 0.0097, 0.7082], ["S", "2i", 0.3598, 0.213, 0.133], ["S", "2i", 0.3604, 0.9677, 0.8712], ["S", "2i", 0.4163, 0.6078, 0.8322], ["S", "2i", 0.4702, 0.3479, 0.6468], ["S", "2i", 0.495, 0.1365, 0.5994]], "relaxed_in": "r²SCAN+rVV10", "before_relaxation": {"source": "a measured one from the Crystallography Open Database", "space_group": "P-1", "cell": {"a": 4.67, "b": 9.18, "c": 11.53, "alpha": 84.87, "beta": 84.8, "gamma": 89.22}, "sites": [["Cs", "2i", 0.05, 0.3237, 0.4041], ["Cs", "2i", 0.1018, 0.6897, 0.1151], ["S", "2i", 0.1915, 0.0146, 0.714], ["S", "2i", 0.3518, 0.2086, 0.1399], ["S", "2i", 0.3645, 0.973, 0.869], ["S", "2i", 0.4248, 0.613, 0.83], ["S", "2i", 0.4688, 0.3432, 0.646], ["S", "2i", 0.4978, 0.1379, 0.602]]}}, "values": {"formation_energy_eV_per_atom": -0.688, "energy_above_hull_meV_per_atom": 0, "cohesive_energy_eV_per_atom": 3.19, "band_gap_eV": 1.78, "gap_is_direct": false, "least_direct_gap_eV": 1.97, "density_g_per_cm3": 3.15, "volume_Å3_per_atom": 30.16, "magnetic_order": "none", "dimensions_of_bonding": 3, "is_polar": false, "nearest_neighbours_Å": {"S–S": 2.03, "Cs–S": 3.5}, "neighbours": {"Cs1": "10 S at 3.50 to 3.82 Å [1 more S at 4.50 Å]", "Cs2": "11 S at 3.55 to 4.00 Å [2 more S at 4.35 to 4.47 Å]", "S1 and S6": "2 S at 2.05 to 2.09 Å (109 to 110° apart) and 2 Cs at 3.55 to 3.71 Å", "S2 and S3": "2 S at 2.03 to 2.09 Å (109 to 110° apart) and 3 Cs at 3.55 to 4.00 Å", "S4": "1 S at 2.03 Å and 5 Cs at 3.50 to 3.66 Å", "S5": "1 S at 2.05 Å and 6 Cs at 3.55 to 3.82 Å"}, "shortest_distances_of_other_pairs_Å": {"Cs–Cs": 3.99}, "lowest_mixture_of_other_formulas": [{"formula": "Cs2S5", "space_group": "P2_12_12_1", "share_of_atoms": 0.875, "formation_energy_eV_per_atom": -0.779, "structure_is_from": "the Materials Project"}, {"formula": "S", "share_of_atoms": 0.125}], "energy_above_that_mixture_meV_per_atom": -6}, "measured": ["Measured at an unlisted temperature: a = 4.670 Å, b = 9.180 Å, c = 11.530 Å, α = 84.87°, β = 84.80° and γ = 89.22° (Abrahams and Grison, Acta Crystallographica 6, 206, 1953; COD 2310719). The relaxed volume is 1.6% smaller. In the measured cell, the relaxed fractional coordinates put every atom within 0.10 Å of its measured place. One S atom's nearest S in the measured crystal lies at 1.99 Å, and in the relaxed one those two lie 2.05 Å apart. Either the calculation or the measurement may be at fault, since published coordinates are often much less sure than the cell.", "Measured: density 3.076 g/cm³ (triclinic).", "Measured: volume 30.64 Å³/atom (diffraction)."], "notes_on_the_results": {"notes": ["Another structure of this formula, one built by analogy with a form of KS₃, in space group P2_1/c, lies 8 meV per atom above the crystal.", "No moments survive from a start with parallel spins.", "The band gap is indirect, from a point near k = (0.46, −0.38, 0.21) to the zone-boundary point k = (0, 0.5, 0). The least direct gap lies at Γ. Here k is in the reciprocal axes of the conventional cell."]}, "run_times": {"relaxation_and_ground_state": ["r²SCAN+rVV10 single point, 2 runs (16 atoms): 8 s (20 k-points, spin-polarised) and 12 s (84 k-points) on 16 vCPUs (AMD EPYC).", "r²SCAN+rVV10 relaxation (16 atoms, 20 k-points, 8 steps): 13 s on 16 vCPUs (AMD EPYC).", "r²SCAN+rVV10 single point with band energies, 3 runs (16 atoms, 20 k-points): from 6 s (bands at 15 k-points) to 14 s (bands at 98 k-points) on 16 vCPUs (AMD EPYC), summing to 29 s.", "Together these used 17 vCPU-minutes."]}}